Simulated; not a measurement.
{"formula": "TiPd8Zn2", "space_group": "Immm", "property": "plasma frequency and Fermi velocity", "method": {"name": "r²SCAN", "program": "The DFT code and BoltzTraP2 26.3.1", "known_error": "In our tests on 28 metals, its plasma frequencies missed the measured ones by 13% in the median and were mostly too high, most of all in the magnets Fe and FeSn, at 1.7 and 2.6 times the measured."}, "notes": ["BoltzTraP2 interpolated the bands from 1513 irreducible k-points. The sums over the Fermi surface are at 300 K, without spin–orbit coupling. The plasma frequency is Drude's, unscreened. All electrons are taken to have one mean free path λ, which isn't calculated. Correlations that make electrons heavier are left out."], "values": {"plasma_frequency_eV": 3.76, "rms_fermi_velocity_1e5_m_per_s": 4.88, "resistivity_times_mean_free_path_1e-16_ohm_m2": 18.4, "lowest_plasma_frequency_eV": 3.29, "highest_plasma_frequency_eV": 4.28, "resistivity_times_mean_free_path_along_best_axis_1e-16_ohm_m2": 14.9, "resistivity_times_mean_free_path_along_worst_axis_1e-16_ohm_m2": 22.7}, "structure": {"cell": {"a": 4.033, "b": 6.843, "c": 11.953}, "sites": [["Ti", "2a", 0, 0, 0], ["Pd", "4h", 0, 0.2007, 0.5], ["Pd", "4j", 0.5, 0, 0.1464], ["Pd", "8l", 0, 0.2747, 0.1611], ["Zn", "4i", 0, 0, 0.3124]], "relaxed_in": "r²SCAN", "starting_structure": "a calculated one from the Alexandria database"}, "ground_state": {"method": "r²SCAN", "program": "dft", "energy_above_hull_meV_per_atom": 69, "magnetic_order": "none"}, "notes_on_the_results": {"notes": ["The plasma frequency is 4.28 eV along b, 3.65 along a and 3.29 along c, with a root mean square of 3.76. On their own k-mesh, these sums have 0.34 states per eV and atom at the Fermi level.", "The resistivity times λ is 14.9 × 10⁻¹⁶ Ω m² along b, 19.3 along a and 22.7 along c, with a harmonic mean of 18.4."]}, "run_times": {"this_property": ["r²SCAN single point with band energies, 8 runs (11 atoms, 300 k-points): from 8 s (bands at 221 k-points) to 50 s (bands at 320 k-points) on 16 vCPUs, summing to 3.5 min.", "BoltzTraP2, band interpolation and Boltzmann transport, 4 runs (11 atoms, 6 bands): from 4 s (93 irreducible k-points) to 13 s (1,513 irreducible k-points) on 4 vCPUs (AMD EPYC), summing to 26 s.", "Together these used 57 vCPU-minutes."]}}